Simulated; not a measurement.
{"material": "amorphous SiO₂/largely crystalline HfO₂ with an oxide layer of 75% Ge and 25% Dy", "family": "dipole layers between amorphous silica and largely crystalline hafnia", "design": {"dopant": "Dy", "codopant": "Ge", "share": 75}, "added_cations_1e14_per_cm2": {"Dy": 1.81, "Ge": 5.44}, "method": "Learned potentials made this structure. NEP89 quenched the two films, and PET-MAD relaxed them, and then, with every mass set to 25 u, melted the middle of the stack at 5000 K, held it at 3200 K for 4.5 ps, cooled it to 1400 K in 9 ps and then to 100 K, and relaxed it. r²SCAN in our DFT code at 500 eV (PAW, Γ point, dipole correction) then relaxed it for up to 12 steps, towards 0.12 eV/Å. Atoms tagged 0 stayed where the potentials put them, and those tagged 2 moved as one body. The undoped stacks' and crystalline oxides' values were calculated beforehand in our DFT code, with the same PAW files. A threshold shift is the vacuum step of a blank, which is the same stack with a layer of HfO₂, less this stack's. The learned potential is poor for open 4f shells, so it melted Y in place of Dy, and only the DFT relaxation tells the two apart. There Dy is trivalent, with its 4f electrons held in the core, so their levels are left out of the gap.", "check_against_measurements": "This method missed its check: for six elements, differences between mean shifts were 0.32 V off, where 0.25 was allowed and predicting no change gives 0.44. That supports a large change's direction, and not its size. The other quantities are unchecked. Measured with Dy alone, in other stacks: about −0.25 V from a 1 nm cap, of which an unknown share reached the interface (Van Elshocht et al., Journal of Vacuum Science and Technology B 27, 209, 2009). No measured shift was compared for Ge.", "limits": "There is no silicon channel, gate metal or fixed charge, and the layer was put at the interface by hand. The potentials have no explicit long-range electrostatics. PET-MAD's energies favour large dipoles more than r²SCAN's do, so it probably exaggerates differences between layers. The slab's free faces can set its gap. The melt's height is fixed by an assumed volume for each oxide, which the added thickness mostly repeats.", "note": "This is one small glass. Its step scatters from glass to glass by 0.6 to 1.2 V, depending on the layer, so only the mean of many is a prediction. A state's shares are as our DFT code divides it among the atoms, and another division would give other shares.", "caution": "Some of these results are doubtful; see the notes after them.", "zero_of_the_shifts": "The blank only adds HfO₂ to HfO₂, which should shift nothing, yet its vacuum step lies 0.26 ± 0.05 V from that of the stack with no layer, for an unknown cause. So the zero of these shifts is unsure by about that much, and those from the blank were mostly more negative than the measured ones. This layer's mean shift is negative from the blank and positive from the stack with no layer, so the calculation doesn't show which way it moves a threshold.", "threshold_shift_of_all_cells_V": {"mean": -0.14, "standard_error": 0.072, "cells": 127, "mean_from_the_stack_with_no_layer": 0.128}, "r2SCAN": {"vacuum_step_hafnia_less_silica_eV": -2.763, "slab_gap_eV": 3.137, "highest_filled_state_shares": {"O": 0.96, "Si": 0.04, "Hf": 0.0, "Ge": 0.0, "Dy": 0.01}, "lowest_empty_state_shares": {"O": 0.49, "Si": 0.01, "Hf": 0.27, "Ge": 0.21, "Dy": 0.02}, "threshold_shift_V": 1.238, "largest_force_left_eV_per_angstrom": 1.235, "dopants": {"Dy": {"effective_coordination_number": 4.5, "oxygen_bond_angstrom": 2.196, "share_of_its_oxygens_on_Si": 0.5, "share_of_its_oxygens_on_Hf": 0.4}, "Ge": {"effective_coordination_number": 4.23, "oxygen_bond_angstrom": 1.779, "share_of_its_oxygens_on_Si": 0.44, "share_of_its_oxygens_on_Hf": 0.52}}, "Si_O_Si_bridges": 37, "oxygens_on_one_Si": 22, "O_O_bonds": 0}, "structure_from_the_learned_potentials": {"cell_angstrom": [10.5, 10.5, 29.0], "elements": "O Si Si O O O Si O O O O Si O Si Si O Si Si O O O Si Si O O O O O O O O O Si O O O Si Si O O O Si O O O O Si O Si O Si O O O O Si O O Si Si O O Si Si O O Si O Si O O O Hf O O Hf O O Hf O O O Hf Hf Hf O O Hf O O Hf O O Hf O O O Hf O O O O O O Hf Hf O O O O O O O O O O O Hf Hf O O O O O O Hf Hf O O Hf O O Hf Hf Hf O O O O Hf O Hf Hf Hf O O O Ge Ge Ge O O O Ge Ge O O Ge Dy O O O O O Dy O O", "tags": "11011110011110101111101110110111100101000000001100000110011111001001000012212211222112212211122211111112211121121222122111212212221122222111122111111111111111111111111", "positions_angstrom": [[1.647, 2.653, 9.477], [1.846, 8.099, 9.339], [0.545, 3.571, 8.794], [5.095, 2.192, 18.776], [10.14, 4.305, 9.95], [1.504, 6.163, 17.882], [2.894, 4.5, 13.948], [4.433, 6.752, 5.208], [5.133, 9.379, 5.703], [8.73, 9.302, 10.505], [4.846, 5.461, 9.453], [8.735, 5.0, 10.335], [1.621, 9.945, 14.599], [8.955, 9.348, 6.844], [7.583, 1.298, 14.025], [5.259, 4.156, 5.263], [7.826, 5.524, 13.216], [10.161, 1.203, 11.975], [0.252, 10.184, 12.181], [6.182, 1.923, 13.44], [0.93, 2.112, 12.234], [8.358, 6.497, 8.098], [4.16, 9.174, 11.132], [4.108, 0.868, 14.749], [5.17, 3.298, 15.436], [4.256, 7.725, 7.645], [8.796, 6.482, 9.638], [8.735, 5.268, 11.915], [6.817, 6.023, 8.021], [8.043, 2.072, 15.444], [6.295, 5.587, 12.65], [8.797, 1.331, 12.956], [5.687, 0.587, 9.437], [9.848, 2.943, 7.82], [9.446, 10.3, 8.058], [4.654, 7.807, 11.852], [4.066, 5.213, 5.642], [4.816, 2.29, 14.27], [5.896, 3.523, 7.674], [5.955, 1.586, 5.748], [10.474, 4.151, 5.531], [6.244, 3.152, 6.128], [1.408, 8.662, 7.881], [2.59, 8.597, 5.64], [10.284, 9.016, 5.918], [8.441, 7.936, 7.418], [8.345, 3.701, 15.69], [9.666, 1.244, 10.404], [6.064, 0.06, 6.362], [7.864, 3.404, 5.941], [1.165, 8.214, 6.348], [2.559, 4.74, 5.194], [1.379, 4.453, 7.697], [7.308, 0.799, 9.464], [3.456, 10.376, 12.139], [1.242, 4.994, 6.145], [0.971, 6.608, 6.177], [2.507, 6.621, 9.221], [0.612, 9.976, 15.843], [8.788, 0.169, 9.554], [4.695, 1.688, 10.039], [7.332, 4.289, 9.81], [9.262, 3.897, 6.606], [3.867, 6.323, 8.434], [2.951, 9.037, 10.061], [5.434, 0.229, 7.862], [4.122, 8.143, 6.047], [0.596, 7.932, 10.309], [6.134, 4.733, 8.735], [9.126, 5.378, 7.248], [7.634, 10.082, 6.205], [3.843, 5.244, 7.24], [0.237, 2.196, 17.862], [5.515, 7.657, 21.99], [5.513, 10.38, 21.796], [0.196, 7.66, 18.419], [9.014, 7.657, 21.988], [7.266, 5.171, 23.751], [8.84, 5.009, 19.731], [7.307, 0.787, 20.173], [9.017, 10.38, 21.796], [0.264, 2.73, 23.801], [9.014, 3.878, 23.378], [9.158, 10.468, 19.72], [7.974, 10.26, 16.648], [3.763, 5.171, 23.751], [9.012, 2.406, 21.988], [1.112, 5.003, 16.064], [3.763, 7.979, 23.803], [7.264, 2.729, 23.806], [7.26, 7.411, 18.374], [2.25, 1.294, 18.195], [0.31, 0.999, 16.24], [9.016, 9.127, 23.38], [0.265, 7.979, 23.802], [0.265, 10.422, 23.753], [8.088, 6.913, 14.064], [1.729, 4.947, 19.527], [3.756, 0.602, 20.213], [4.311, 7.29, 17.106], [4.238, 4.247, 17.825], [8.644, 9.033, 18.42], [10.49, 3.826, 19.342], [0.263, 5.172, 23.751], [2.015, 3.877, 23.377], [5.261, 5.142, 16.323], [0.299, 6.342, 20.156], [7.283, 8.248, 16.516], [7.264, 10.42, 23.753], [3.222, 3.563, 19.938], [9.062, 6.399, 18.171], [9.016, 5.131, 21.793], [3.794, 6.199, 19.95], [2.015, 10.38, 21.796], [5.515, 5.131, 21.795], [5.515, 2.406, 21.99], [5.586, 8.57, 19.183], [5.515, 3.878, 23.378], [7.264, 6.542, 22.277], [3.932, 8.627, 14.208], [0.06, 6.654, 15.577], [7.516, 6.572, 20.23], [2.015, 2.405, 21.988], [0.258, 9.098, 19.859], [3.764, 2.73, 23.804], [3.764, 1.291, 22.279], [5.381, 4.38, 19.612], [7.265, 7.979, 23.805], [2.013, 5.131, 21.794], [2.015, 9.127, 23.378], [0.303, 1.176, 19.937], [2.784, 8.609, 19.097], [0.263, 6.541, 22.277], [5.515, 9.127, 23.38], [0.263, 1.291, 22.278], [2.014, 7.657, 21.986], [3.764, 10.421, 23.754], [7.243, 4.521, 16.503], [0.928, 9.115, 17.176], [1.987, 10.309, 19.683], [6.174, 0.0, 17.42], [7.263, 1.291, 22.279], [3.764, 6.542, 22.277], [5.579, 0.269, 19.398], [3.199, 5.019, 15.49], [8.955, 1.095, 18.015], [1.305, 4.356, 14.167], [4.893, 6.585, 13.103], [9.635, 7.625, 14.463], [3.393, 2.709, 18.349], [5.383, 6.628, 14.822], [1.802, 3.61, 17.578], [7.274, 3.837, 19.735], [3.18, 10.116, 13.875], [4.129, 7.544, 18.818], [9.663, 9.263, 15.301], [5.993, 5.83, 18.276], [10.106, 8.75, 11.456], [5.314, 8.746, 15.782], [3.626, 3.074, 13.372], [8.313, 4.3, 14.18], [7.202, 10.363, 14.728], [9.863, 3.734, 16.451], [5.44, 9.747, 10.373], [2.814, 2.118, 11.09], [10.266, 7.685, 12.842], [3.443, 5.609, 12.902]]}, "structure_after_r2SCAN": {"cell_angstrom": [10.5, 10.5, 29.0], "elements": "O Si Si O O O Si O O O O Si O Si Si O Si Si O O O Si Si O O O O O O O O O Si O O O Si Si O O O Si O O O O Si O Si O Si O O O O Si O O Si Si O O Si Si O O Si O Si O O O Hf O O Hf O O Hf O O O Hf Hf Hf O O Hf O O Hf O O Hf O O O Hf O O O O O O Hf Hf O O O O O O O O O O O Hf Hf O O O O O O Hf Hf O O Hf O O Hf Hf Hf O O O O Hf O Hf Hf Hf O O O Ge Ge Ge O O O Ge Ge O O Ge Dy O O O O O Dy O O", "tags": "11011110011110101111101110110111100101000000001100000110011111001001000012212211222112212211122211111112211121121222122111212212221122222111122111111111111111111111111", "positions_angstrom": [[1.629, 2.608, 9.428], [1.941, 8.187, 9.309], [0.545, 3.571, 8.794], [5.021, 1.774, 18.53], [10.165, 4.277, 9.976], [1.429, 5.758, 17.616], [2.737, 4.475, 13.632], [4.433, 6.752, 5.208], [5.133, 9.379, 5.703], [8.754, 9.244, 10.482], [4.845, 5.455, 9.451], [8.753, 4.988, 10.301], [1.892, 9.481, 14.701], [8.955, 9.348, 6.844], [7.568, 1.415, 13.852], [5.259, 4.156, 5.263], [7.738, 5.626, 13.077], [10.156, 1.214, 12.016], [-0.093, 10.159, 12.524], [6.082, 1.77, 13.181], [1.044, 1.94, 12.233], [8.358, 6.497, 8.098], [4.179, 9.231, 11.002], [3.818, 1.138, 14.555], [5.261, 3.388, 14.987], [4.256, 7.725, 7.645], [8.848, 6.475, 9.625], [8.73, 5.254, 11.881], [6.817, 6.023, 8.021], [7.727, 2.231, 15.295], [6.253, 5.73, 12.436], [8.794, 1.704, 12.845], [5.76, 0.606, 9.419], [9.848, 2.943, 7.82], [9.446, 10.3, 8.058], [4.456, 7.782, 11.653], [4.066, 5.213, 5.642], [4.748, 2.345, 13.919], [5.896, 3.523, 7.674], [5.955, 1.586, 5.748], [10.474, 4.151, 5.531], [6.244, 3.152, 6.128], [1.408, 8.662, 7.881], [2.59, 8.597, 5.64], [10.284, 9.016, 5.918], [8.441, 7.936, 7.418], [8.113, 3.78, 15.609], [9.788, 1.122, 10.416], [6.064, 0.06, 6.362], [7.864, 3.404, 5.941], [1.165, 8.214, 6.348], [2.559, 4.74, 5.194], [1.379, 4.453, 7.697], [7.377, 0.819, 9.46], [3.347, 10.345, 12.013], [1.242, 4.994, 6.145], [0.971, 6.608, 6.177], [2.536, 6.672, 9.262], [0.669, 9.809, 15.721], [8.831, 0.131, 9.553], [4.767, 1.711, 9.999], [7.345, 4.287, 9.796], [9.262, 3.897, 6.606], [3.867, 6.323, 8.434], [3.097, 9.205, 9.804], [5.434, 0.229, 7.862], [4.122, 8.143, 6.047], [0.792, 8.19, 10.402], [6.134, 4.733, 8.735], [9.126, 5.378, 7.248], [7.634, 10.082, 6.205], [3.843, 5.244, 7.24], [0.151, 1.795, 17.592], [5.396, 7.144, 21.627], [5.395, 9.868, 21.433], [0.12, 7.238, 18.089], [8.896, 7.144, 21.625], [7.148, 4.658, 23.388], [8.785, 4.534, 19.384], [7.229, 0.294, 19.802], [8.898, 9.867, 21.434], [0.145, 2.217, 23.438], [8.896, 3.365, 23.015], [9.075, 9.938, 19.347], [7.811, 9.827, 16.268], [3.645, 4.658, 23.388], [8.894, 1.893, 21.625], [0.95, 4.685, 15.819], [3.645, 7.466, 23.44], [7.145, 2.216, 23.444], [7.275, 6.808, 17.904], [2.197, 0.889, 17.826], [0.386, 0.879, 15.81], [8.897, 8.614, 23.017], [0.146, 7.466, 23.44], [0.146, 9.909, 23.391], [8.086, 7.04, 13.853], [1.653, 4.493, 19.214], [3.637, 0.105, 19.834], [3.865, 6.729, 16.819], [4.157, 3.752, 17.493], [8.568, 8.433, 18.128], [10.397, 3.33, 19.099], [0.145, 4.659, 23.388], [1.896, 3.364, 23.015], [4.96, 5.019, 16.088], [0.165, 5.866, 19.808], [7.034, 7.947, 16.199], [7.146, 9.907, 23.39], [3.116, 3.068, 19.638], [9.064, 5.899, 17.82], [8.897, 4.618, 21.431], [3.548, 5.676, 19.74], [1.896, 9.867, 21.433], [5.396, 4.618, 21.432], [5.396, 1.893, 21.628], [5.509, 8.149, 18.606], [5.396, 3.365, 23.015], [7.145, 6.029, 21.915], [4.427, 8.921, 14.018], [0.039, 6.504, 15.535], [7.453, 6.116, 19.833], [1.896, 1.893, 21.626], [0.17, 8.58, 19.608], [3.646, 2.217, 23.441], [3.645, 0.778, 21.916], [5.238, 3.857, 19.335], [7.146, 7.466, 23.442], [1.895, 4.618, 21.432], [1.896, 8.614, 23.016], [0.201, 0.674, 19.553], [2.814, 8.09, 18.846], [0.145, 6.028, 21.914], [5.397, 8.615, 23.017], [0.144, 0.778, 21.915], [1.895, 7.145, 21.624], [3.646, 9.908, 23.392], [7.103, 4.706, 16.51], [0.91, 9.097, 17.196], [1.893, 9.766, 19.222], [5.995, -0.295, 17.063], [7.145, 0.779, 21.917], [3.645, 6.029, 21.914], [5.474, -0.196, 19.054], [3.029, 4.71, 15.245], [8.946, 0.515, 17.581], [1.141, 4.345, 13.837], [4.808, 6.618, 12.917], [9.735, 7.474, 14.3], [3.316, 2.257, 18.045], [5.183, 6.51, 14.662], [1.663, 3.24, 17.288], [7.155, 3.436, 19.34], [3.248, 10.157, 13.776], [4.133, 6.909, 18.561], [9.744, 9.024, 15.261], [5.498, 5.65, 18.22], [10.114, 8.78, 11.491], [4.914, 8.412, 16.004], [3.605, 3.164, 12.984], [8.11, 4.474, 14.154], [7.5, 10.375, 14.408], [9.663, 3.594, 16.299], [5.545, 9.798, 10.418], [2.849, 2.045, 10.964], [10.469, 7.553, 12.741], [3.295, 5.721, 12.772]]}, "notes_on_the_results": {"known_limit": "Where our DFT code holds a lanthanide's 4f shell in the core, it uses pslibrary's PAW files with an added f projector. That projector was set by agreement with VASP, so a repeat in VASP isn't wholly independent. "}, "run_times": ["melt and quench of 2 cells with the learned potential PET-MAD, 64 runs (167 atoms): 2,056 to 4,812 s each on 4 vCPUs (AMD EPYC, Intel Xeon).", "r²SCAN relaxation in our DFT code, 127 runs (167 atoms): 103 to 2,742 s each on 16 vCPUs (AMD EPYC, Intel Xeon).", "HSE06 single point in our DFT code, 4 runs (167 atoms): 572 to 2,752 s each on 16 vCPUs (AMD EPYC, Intel Xeon)."]}